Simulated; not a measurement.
{"formula": "MnSe", "space_group": "P6_3/mmc", "property": "relaxed structure and formation energy", "method": {"name": "r²SCAN", "program": "dft", "known_error": "On compounds other than oxides and halides in our tests, it missed measured formation enthalpies by 0.06 eV per atom and volumes by 1.6% on average. Its competing phases and elements may have used any of our builds. Put on one zero, their energies agreed within 0.13 meV per atom in nine of ten, but about one magnetic run in fifty ended in another state."}, "notes": ["A learned potential took the relaxation's first steps, and DFT finished it. No distortion of lower symmetry was looked for, except any that an order of spins or orbitals brings, so the crystal may be unstable against one.", "The hull is built from a list of measured and predicted phases of these elements, in the same method. Most of those were relaxed by a learned potential and then loosely by DFT, which in a few left the potential's cell as it was.", "In our tests the cohesive energies of 22 transition metals missed by 0.4 eV per atom on average, and a compound carries its elements' errors in proportion.", "A real form can lie above another if it is made at high pressure or temperature. DFT can also misrank two forms, as r²SCAN puts rutile above anatase, and hcp Co above bcc.", "The competing phase MnSe in space group F-43m has its ions in tetrahedra, and isn't the usual form, which is rock salt.", "r²SCAN can choose the wrong magnetic order, or give one to a crystal that really has none."], "caution": "Some of these results are doubtful; see the notes after them.", "values": {"formation_energy_eV_per_atom": -0.927, "energy_above_hull_meV_per_atom": 14, "cohesive_energy_eV_per_atom": 3.8, "band_gap_eV": 1.14, "gap_is_direct": false, "least_direct_gap_eV": 1.64, "density_g_per_cm3": 5.63, "volume_Å3_per_atom": 19.74, "magnetic_order": "antiferromagnetic", "kind_of_order_is_decided_in_this_method": true, "net_moment_μB_per_formula_unit": 0.0, "dimensions_of_bonding": 3, "is_polar": false, "nearest_neighbours_Å": {"Mn–Se": 2.7}, "neighbours": {"Mn": "6 Se at 2.70 Å [MnSe₆ octahedron]", "Se": "6 Mn at 2.70 Å"}, "shortest_distances_of_other_pairs_Å": {"Mn–Mn": 3.14}, "lowest_mixture_of_other_formulas": [{"formula": "Mn5Se4", "space_group": "I4/m", "share_of_atoms": 0.562, "formation_energy_eV_per_atom": -0.689, "structure_is_by_analogy": true}, {"formula": "Mn3Se4", "space_group": "Fd-3m", "share_of_atoms": 0.438, "formation_energy_eV_per_atom": -0.798, "structure_is_by_analogy": true}], "energy_above_that_mixture_meV_per_atom": -190}, "measured": ["Measured on MnSe (NaCl type, Fm-3m): band gap 2.5 eV.", "Measured on MnSe (F-43m): band gap 3.4 eV (film).", "Measured on MnSe (Fm-3m): cohesive energy 680 kJ/mol (heats of formation).", "Measured on MnSe (α, Fm-3m): cohesive energy 697.5 kJ/mol (298 K, mass spectrometry).", "Measured on MnSe (α, Fm-3m): cohesive energy 697.5 kJ/mol, or 3.615 eV per atom (298 K, mass spectrometry).", "Measured on MnSe (cubic, Fm-3m): density 5.59 g/cm³ (288 K).", "Measured on MnSe (Fm-3m): density 5.45 g/cm³.", "Measured on MnSe (Fm-3m): density 5.59 g/cm³.", "Measured on MnSe (α, Fm-3m): formation enthalpy -171.5 kJ/mol (298.15 K).", "Measured on MnSe (α, Fm-3m): formation enthalpy -177.9 kJ/mol (298.15 K, evaluated from high-temperature and solubility data).", "Measured on MnSe (Fm-3m): formation enthalpy -178 kJ/mol.", "Measured on MnSe (P63mc): volume 24.70 Å³/atom (diffraction)."], "structure": {"cell": {"a": 3.812, "c": 6.272}, "sites": [["Mn", "2a", 0, 0, 0], ["Se", "2c", "1/3", "2/3", 0.25]], "relaxed_in": "r²SCAN", "before_relaxation": {"source": "a calculated one from the Materials Project", "space_group": "P6_3/mmc", "cell": {"a": 3.859, "c": 5.972}, "sites": [["Mn", "2a", 0, 0, 0], ["Se", "2c", "1/3", "2/3", 0.25]]}}, "notes_on_the_results": {"notes": ["Through its 6 Se, Mn shares faces with 2 Mn, edges with 6 Mn, and corners with 12 Mn (Mn–Se–Mn 132°).", "The formation energy is relative to antiferromagnetic δ-Mn (lower in r²SCAN than its usual form) and trigonal Se.", "The crystal lies 14 meV per atom above another structure of this formula, a measured one (COD 1010117) in space group F-43m. That structure has a formation energy of −0.940 eV per atom and 24.9 Å³ per atom, and is listed with 2 atoms in its primitive cell. On its own mesh of k-points, that structure's gap is 2.2 eV in r²SCAN (a full calculation may find another magnetic order, and a gap that differs by about 1 eV).", "The relaxed crystal is itself among the listed phases, one from the Materials Project, and the Materials Project or the COD lists a sample in its space group.", "The band gap is indirect, from A to L. The least direct gap lies at A.", "Without a U, the gap in r²SCAN of a compound with moments on an open d shell can be several times too narrow."]}, "run_times": {"relaxation_and_ground_state": ["r²SCAN single point, 9 runs (spin-polarised): from 7 s (4 atoms, 144 k-points) to 13 s (8 atoms, 300 k-points, light settings) on 4 vCPUs (AMD EPYC), summing to 94 s.", "r²SCAN single point (16 atoms, 216 k-points, spin-polarised, light settings): 11 s on 16 vCPUs (AMD EPYC).", "r²SCAN relaxation, 3 runs (4 atoms, spin-polarised): from 8 s (600 k-points, 2 steps) to 17 s (700 k-points, 6 steps) on 4 vCPUs (AMD EPYC), summing to 34 s.", "r²SCAN relaxation (4 atoms, 3,179 k-points, spin-polarised, 4 steps): 14 s on 16 vCPUs (AMD EPYC).", "r²SCAN single point with band energies, 2 runs (4 atoms, 600 k-points, spin-polarised): 11 s (bands at 51 k-points) and 14 s (bands at 125 k-points) on 4 vCPUs (AMD EPYC).", "Together these used 17 vCPU-minutes."]}}